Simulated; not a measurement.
{"formula": "BaGa2Po4", "space_group": "I422", "property": "band gap", "method": {"name": "HSE06, without phonons or spin–orbit coupling, but for the values that name the coupling", "program": "dft", "known_error": "In our tests on 27 semiconductors to which it gave under 1 eV, HSE06 missed the measured gap by 0.2 eV on average."}, "notes": ["The change that spin–orbit coupling makes to the gap is from HSE06 made self-consistent with it.", "In our tests on 16 gaps under 4 eV, HSE06 with the coupling was 0.2 eV narrower than measured on average, and it can be 1 eV narrower in an ionic crystal.", "Coordinates of k are in the reciprocal axes of the conventional cell.", "The remaining notes are on the crystal's structure and ground state.", "Nearly all the compounds of Po from which the hull is built are copies of like elements' compounds, so a missing competing phase is likelier than usual."], "caution": "Some of these results are doubtful; see the notes after them.", "structure": {"cell": {"a": 8.683, "c": 6.882}, "sites": [["Ba", "2a", 0, 0, 0], ["Ga", "4c", 0, 0.5, 0], ["Po", "8j", 0.1739, 0.6739, 0.25]], "relaxed_in": "r²SCAN+rVV10", "starting_structure": "a calculated one, made by putting other elements into a structure from the Materials Project or the Crystallography Open Database, with its cell estimated from like compounds, by learned potentials and a fit to DFT's volumes"}, "values": {"band_gap_eV": 0.37, "gap_type": "indirect", "valence_top_at": "Γ", "conduction_bottom_at": "zone-boundary point k = (1, 0, 0)", "least_direct_gap_eV": 1.03, "least_direct_gap_at": "zone-boundary point k = (1, 0, 0)", "band_gap_with_spin_orbit_eV": 0.0}, "ground_state": {"method": "r²SCAN+rVV10", "program": "dft", "energy_above_hull_meV_per_atom": 6, "band_gap_eV": 0.1, "band_gap_with_spin_orbit_eV": 0.0, "magnetic_order": "none"}, "notes_on_the_results": {"notes": ["With the coupling, any gap is under 0.05 eV.", "The remaining notes are on the crystal's structure and ground state.", "The crystal lies 6 meV per atom above another structure of this formula, one built by analogy with a form of BaAl₂Te₄, in space group P4/nbm.", "Spin–orbit coupling takes the ground state's density of states at the Fermi level from 0.00 to 0.05 per eV per atom."]}, "run_times": {"this_property": ["HSE06 single point with band energies, 2 runs (7 atoms): 23 s (4×4×4 k-mesh, bands at 1 k-point) and 30 s (45 k-points, bands at 3 k-points) on 16 vCPUs (AMD EPYC).", "HSE06+SOC single point with band energies (7 atoms, 45 k-points, bands at 1 k-point): 3.6 min on 32 vCPUs (AMD EPYC).", "Together these used 2.2 vCPU-hours."]}}